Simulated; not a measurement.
{"conductor": "HfSi2 (C49)", "space_group": "Cmcm (63)", "shape": "a free-standing wire along [100]", "atoms_in_the_bare_cut's_repeat": "Hf13Si26", "nominal_diameter_nm_at_r²SCAN's_lattice": 1.48, "series": ["The wires of HfSi2 (C49) along [100]"], "about": "The ballistic conductance counts the channels that are open along the current, with the atoms at rest. It's the most that this perfect periodic structure could pass, with ideal contacts, and isn't a resistivity: a real line conducts far less once it's longer than a mean free path, and roughness can scatter its surface's states most.", "method": "Plane-wave PAW DFT in VASP, in r²SCAN, PBEsol, RPBE and PBEsol+SOC, at 450 eV, with the datasets Si and Hf_pv, about 11 Å of vacuum and no dipole correction. The structure is r²SCAN's, and in PBEsol and RPBE it's scaled evenly to that method's own bulk volume, without being relaxed again. PBEsol+SOC adds spin–orbit coupling to PBEsol's converged potential, without further self-consistency. The self-consistent run, which gives the work function, has a Gaussian smearing of 0.06 eV, and k-points that span 60 Å or more. In its fixed potential we took the bands and their slopes at 54 k-points in r²SCAN, on a mesh that is 3 times as fine near the Fermi level. Our own script then continued each level linearly across its cell of that mesh, found the chemical potential at 300 K, and averaged the number of open channels over the electrons' energies. The bulk's values are calculated likewise, along the same direction. The nominal diameter and cross-section are those of a cylinder that holds the conductor's atoms at the bulk's mean volume for an atom. The excess energy is at 0 K, over as much of the bulk crystal as its atoms make. 1 fΩ m² is 10⁻¹⁵ Ω m², and one quantum is 77.5 µS.", "structure_found_by": "Of the round cuts of about this diameter through the crystal, we took the one that breaks the fewest bonds for its girth and keeps near the formula, by a count of bonds and not by DFT. It keeps r²SCAN's bulk lattice along its axis, in the shortest repeat. PBEsol relaxed all its atoms, both as cut and from a shaken start with no symmetry. The shaken one ended no lower, to within 11 meV, so r²SCAN then relaxed the other. Longer repeats and other packings weren't searched, so it needn't be the lowest form, and a real wire might reconstruct or break up. r²SCAN's relaxation has 0.1 eV of smearing, and k-points that span 80 Å or more. With those it also tried a start with parallel moments and one with mixed signs. No moment of 0.1 μB stayed that lowers the cell by 3 meV, so the final runs start with no spin.", "tests": "Our sums gave free electrons' exact conductance within 1% in one, two and three dimensions, but they can miscount at a node or a small gap, usually upwards, unless the mesh there is very fine. Several metals' bulk conductances are within about 1% of those that a second code, our DFT code, gave by another method, and CoSi's and CuAl2's within 3%. A finer mesh moved most tested bulks' by at most about 1%. In six wires, of Cu, Ru, Mo, NiAl, CoSi and NbAs, a cutoff of 600 eV, 5 Å more vacuum or denser k-points in the self-consistent run moved r²SCAN's conductance by at most 1.3%, its excess energy by 0.2% and its work function by 0.09 eV (2%). Two other settings matter more. ", "lab_check": "The conductance hasn't been checked against measurements. The work functions missed our check, on 24 clean faces of ten elements, in films of 1.5 nm or more, against Derry, Kern and Worth's recommended values (as arXiv:1902.07811 quotes them). On average r²SCAN's were 0.28 eV (5.9%) off, PBEsol's 0.20 eV (4.2%) and RPBE's 0.41 eV (8.7%), mostly too low, where our mark was 5%. Their changes between faces were 38 to 43% off, against a mark of 35%, though about 89% had the right sign.", "doubts": ["Some of these results are doubtful; see the notes after them."], "results": {"r²SCAN": {"ballistic_conductance_along": {"[100]": {"in_quanta_of_2e2_over_h": 3.61, "per_area_of_the_cross_section_per_fOhm_m2": 0.162, "the_bulk's_per_fOhm_m2": 0.365, "over_the_bulk's": 0.445, "quanta_with_the_chemical_potential_shifted_by_eV": {"-0.2": 4.85, "-0.1": 3.77, "+0.1": 5.48, "+0.2": 5.96}, "conductivity_over_the_bulk's_if_all_states_had_one_lifetime": 0.175}}, "density_of_states_at_the_chemical_potential_per_eV_and_atom_of_the_conductor": 0.356, "the_bulk's_density_of_states": 0.216, "work_function_eV": 4.08, "excess_energy_eV_per_atom": 0.487, "excess_energy_per_nominal_surface_J_m2": 1.79}, "PBEsol": {"lengths_scaled_by": 0.9942, "ballistic_conductance_along": {"[100]": {"in_quanta_of_2e2_over_h": 3.82, "per_area_of_the_cross_section_per_fOhm_m2": 0.174, "the_bulk's_per_fOhm_m2": 0.375, "over_the_bulk's": 0.463, "quanta_with_the_chemical_potential_shifted_by_eV": {"-0.2": 5.02, "-0.1": 4.08, "+0.1": 5.85, "+0.2": 6.07}, "conductivity_over_the_bulk's_if_all_states_had_one_lifetime": 0.201}}, "density_of_states_at_the_chemical_potential_per_eV_and_atom_of_the_conductor": 0.41, "the_bulk's_density_of_states": 0.227, "work_function_eV": 4.1, "excess_energy_eV_per_atom": 0.527, "excess_energy_per_nominal_surface_J_m2": 1.96}, "RPBE": {"lengths_scaled_by": 1.0101, "ballistic_conductance_along": {"[100]": {"in_quanta_of_2e2_over_h": 3.88, "per_area_of_the_cross_section_per_fOhm_m2": 0.171, "the_bulk's_per_fOhm_m2": 0.379, "over_the_bulk's": 0.45, "quanta_with_the_chemical_potential_shifted_by_eV": {"-0.2": 5.58, "-0.1": 4.14, "+0.1": 5.79, "+0.2": 5.39}, "conductivity_over_the_bulk's_if_all_states_had_one_lifetime": 0.199}}, "density_of_states_at_the_chemical_potential_per_eV_and_atom_of_the_conductor": 0.382, "the_bulk's_density_of_states": 0.244, "work_function_eV": 3.94, "excess_energy_eV_per_atom": 0.421, "excess_energy_per_nominal_surface_J_m2": 1.51}, "PBEsol+SOC": {"lengths_scaled_by": 0.9942, "ballistic_conductance_along": {"[100]": {"in_quanta_of_2e2_over_h": 4.0, "per_area_of_the_cross_section_per_fOhm_m2": 0.182, "the_bulk's_per_fOhm_m2": 0.369, "over_the_bulk's": 0.492, "quanta_with_the_chemical_potential_shifted_by_eV": {"-0.2": 4.99, "-0.1": 3.92, "+0.1": 5.12, "+0.2": 5.49}, "conductivity_over_the_bulk's_if_all_states_had_one_lifetime": 0.204}}, "density_of_states_at_the_chemical_potential_per_eV_and_atom_of_the_conductor": 0.4, "the_bulk's_density_of_states": 0.231}}, "agreement_on_the_conductance_per_area": {"[100]": {"range_across_methods_as_percent_of_their_mean": 11, "it_is": "below the bulk's in every method"}}, "inside_the_wire": {"about": "In r²SCAN. The shares of the conductance along [100] weigh each state by its projections on the atoms' spheres, which favour d orbitals.", "a_bond_joins_atoms_of_the_ideal_cut_within_A": 3.23, "percent_of_the_bulk's_bonds_lost": 17, "mean_change_in_a_bond's_length_percent": 0.3, "widest_distance_across_between_nuclei_A": 13.9, "percent_of_atoms_that_lost_a_bond": 49, "percent_of_the_conductance_on_those": 64}, "structure_in_r²SCAN": {"repeat_A": [[3.6583, 0.0, 0.0]], "currents'_directions": {"[100]": [1.0, 0.0, 0.0]}, "atoms_A": [["Hf", 0.0, 7.446, 9.885], ["Si", 1.829, 7.452, 12.02], ["Si", 0.0, 5.634, 11.98], ["Si", 1.829, 5.584, 8.991], ["Hf", 0.0, 3.879, 9.855], ["Si", 1.829, 3.863, 12.004], ["Si", 0.0, 9.233, 12.007], ["Si", 1.829, 9.316, 9.156], ["Si", 1.829, 7.499, 7.699], ["Hf", 1.829, 5.655, 14.112], ["Hf", 0.0, 5.754, 6.77], ["Si", 0.0, 7.431, 15.002], ["Si", 1.829, 3.79, 7.214], ["Hf", 1.829, 9.288, 14.171], ["Hf", 0.0, 11.115, 9.89], ["Si", 1.829, 10.923, 11.96], ["Si", 0.0, 1.99, 11.997], ["Hf", 0.0, 9.318, 7.022], ["Si", 1.829, 2.095, 9.113], ["Si", 0.0, 3.89, 14.949], ["Si", 1.829, 11.21, 7.749], ["Hf", 1.829, 2.075, 14.068], ["Si", 0.0, 5.541, 16.83], ["Hf", 0.0, 1.884, 7.064], ["Si", 0.0, 11.16, 15.236], ["Si", 1.829, 5.037, 4.562], ["Si", 0.0, 6.727, 4.031], ["Si", 0.0, 9.276, 16.546], ["Hf", 0.0, 0.322, 9.909], ["Hf", 1.829, 7.409, 17.005], ["Si", 1.829, 0.327, 12.021], ["Si", 0.0, 12.812, 12.131], ["Si", 1.829, 13.366, 10.737], ["Si", 1.829, 7.783, 5.336], ["Si", 0.0, 3.477, 4.957], ["Hf", 1.829, 3.655, 16.92], ["Si", 1.829, 0.05, 7.892], ["Hf", 1.829, 12.544, 14.033], ["Si", 0.0, 1.838, 16.118]]}, "notes_on_the_results": {"doubts": ["An atom moved by 1.6 Å from the ideal cut, so this has partly rebuilt itself, and may no longer have the named faces or the crystal's packing.", "In r²SCAN and PBEsol the conductance changes by over half within 0.1 eV of the chemical potential, so a small error in the levels would move it much."]}, "run_times": ["r²SCAN relaxation of a bulk crystal, in VASP, 2 runs (6 atoms): 126 to 372 s each on 16 vCPUs (AMD EPYC, Intel Xeon).", "r²SCAN bands of a bulk crystal, in VASP (6 atoms): 3,902 s on 32 vCPUs (Intel Xeon).", "PBEsol relaxation of a bulk crystal, in VASP, 2 runs (6 atoms): 68 to 197 s each on 16 vCPUs (Intel Xeon).", "PBEsol bands of a bulk crystal, in VASP (6 atoms): 1,772 s on 32 vCPUs (Intel Xeon).", "RPBE relaxation of a bulk crystal, in VASP, 2 runs (6 atoms): 61 to 312 s each on 16 vCPUs (AMD EPYC).", "RPBE bands of a bulk crystal, in VASP (6 atoms): 1,816 s on 32 vCPUs (AMD EPYC).", "PBEsol bands with spin–orbit coupling of a bulk crystal, in VASP (6 atoms): 18,335 s on 32 vCPUs (AMD EPYC).", "PBEsol relaxation of a wire, in VASP, which ended unfinished, 2 runs (39 atoms): 4,599 to 4,627 s each on 32 vCPUs (AMD EPYC).", "PBEsol relaxation of a wire, in VASP, 2 runs (39 atoms): 2,140 to 2,322 s each on 32 vCPUs (AMD EPYC, Intel Xeon).", "r²SCAN relaxation of a wire, in VASP (39 atoms): 6,304 s on 32 vCPUs (AMD EPYC).", "r²SCAN single point of a wire, in VASP, 2 runs (39 atoms): 2,219 to 3,781 s each on 32 vCPUs (AMD EPYC, Intel Xeon).", "r²SCAN bands of a wire, in VASP (39 atoms): 5,169 s on 32 vCPUs (AMD EPYC).", "r²SCAN single point of a bulk crystal, in VASP (6 atoms): 751 s on 16 vCPUs (Intel Xeon).", "PBEsol bands of a wire, in VASP (39 atoms): 2,167 s on 32 vCPUs (AMD EPYC).", "PBEsol single point of a bulk crystal, in VASP (6 atoms): 313 s on 16 vCPUs (AMD EPYC).", "RPBE bands of a wire, in VASP (39 atoms): 1,879 s on 32 vCPUs (AMD EPYC).", "RPBE single point of a bulk crystal, in VASP (6 atoms): 207 s on 16 vCPUs (AMD EPYC).", "PBEsol bands with spin–orbit coupling of a wire, in VASP (39 atoms): 8,658 s on 32 vCPUs (AMD EPYC)."]}